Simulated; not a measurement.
{"property": "core-level binding energies and their shifts (XPS)", "surface": "bare bixbyite In₂O₃(111)", "species": "EtSH (ethanethiol), adsorbed whole. Its S is bonded to 1 In of the surface. It donates 1 hydrogen bond.", "structure_from": "r²SCAN+rVV10 in our DFT code relaxed it, after a search with a learned potential. It's the lowest structure found in which the adsorbate stays whole, but the search also met a lower product of a reaction. In that functional it lies at -1.06 eV from the clean slab and the free adsorbate.", "series": ["Core levels after adsorption of ethyl compounds, EtX, on bare bixbyite In₂O₃(111), changing the head group X", "Core levels after adsorption of EtSH on bare oxides, changing the oxide", "Core levels after adsorption of EtSH on bixbyite In₂O₃(111), changing how the surface is ended"], "slab": "The slab was cut from the bulk crystal, with 3 trilayers, of which the lowest is held. Its back is bare and relaxed. Here its cell has 72 O, 48 In, 2 C, S and 6 H in all, on 1.78 nm², which makes 0.56 of the added species per nm².", "definition": "A binding energy is the energy that takes one electron out of that atom's core shell, with the other electrons relaxed and the nuclei held, as in the main line of an X-ray photoelectron spectrum (XPS). It counts from the clean face's vacuum level, with the substrate's own lines held where they are on the clean face, as spectra are aligned in practice. A measured spectrum counts from the sample's Fermi level, and so lies several eV lower, so it's the distances between the lines here, the substrate's included, that compare with one. A shift is this line less the other, so that a positive one is a higher binding energy. Its initial-state part is the change in the depth of the shell's Kohn–Sham level without a hole, and its final-state part is the rest, which is negative where the hole is better screened. Satellites, multiplets and vibrations are left out.", "method": "Plane-wave PAW DFT in VASP 6.6.1, in r²SCAN, HSE06 and PBEsol, all on that one structure, with a cutoff of 450 eV, real-space projectors, Gaussian smearing of 0.05 eV, the Γ point, and the Coulomb kernel cut off across the vacuum. The PAW files are O, In_d, C, S_GW and H. Each energy is the difference of two self-consistent total energies, with and without the hole (ΔSCF). The hole is spherical and has no spin, and the rest of the core is frozen. The runs have no spin. The electron leaves the slab. Our own classical correction turns the thin slab, with a hole in every cell, into a thick solid with one hole. It treats the hole as a charge in a layered dielectric (after Komsa and Pasquarello, Phys. Rev. Lett. 110, 095505, 2013), whose permittivity is the slab's own answer to a field in r²SCAN. With a hole the bands' fillings are held, with few or no empty bands, so VASP's warnings of too few bands and of their order are expected. The energy is minimised until a step gains under 3 meV, or for at most 16 steps (twice, if those still gain over 30), in PBEsol from the ground state's orbitals, and then in each other functional from the last one's. That aims at the state which grows out of the ground state, though where the hole pulls an empty level down, electrons can drift into it. Charges are Bader's, from critic2, and count the hole's own. They're only a rough guide to a shift, since a hole makes its atom's basin swell, and the border between two atoms of one element moves easily. So a species' gain of Bader electrons overstates what the hole draws from the slab, most of all where its atom is bonded to the surface. A bond here is a distance within about 0.4 Å of the sum of two covalent radii.", "scale": "The calculation gives only differences, so each functional is made to match one measured line of each element, which no shift depends on: S 2p3/2 at 170.2 eV in H2S gas (as given by Jolly, 1980); C 1s at 290.84 eV in CH4 gas (as given by Wang and Chong, 2025); In 3d5/2 at 443.9 eV from the Fermi level in indium (as given by the X-Ray Data Booklet), with HSE06 made to match r²SCAN on InMe3 gas instead; O 1s at 539.9 eV in H2O gas (as given by Ozaki et al., 2016). ", "known_errors": "Our lab check was on OH, water and small molecules on oxides, half of them on TiO₂. r²SCAN missed 14 measured shifts between two lines of one element in one sample by 0.30 eV on average, or 11% of their mean size (HSE06 by 0.31 eV and PBEsol by 0.29 eV), and by 1.1 at most, and had the right sign in 14 of the 14 of 0.2 eV or more. It missed 4 distances between lines of unlike elements by 0.34 eV on average, or 0.16% (HSE06 by 0.26 eV and PBEsol by 0.53 eV), and by 0.5 at most. That met our own marks. It had no case like this one, with such a species on this sort of substrate, so these values' errors may be larger. The scale of In is set in a metallic crystal, and carries over to other materials less well. On such scales r²SCAN's binding energies of gases were off from measurements by -0.1 to +0.1 eV for Sn, -1.2 to -0.3 eV for Ti, -1.1 to -0.3 eV for Cr, +0.3 to +0.4 eV for Fe and +0.2 to +0.9 eV for Co (at most 0.3%), and no other element was tested. A distance between such a line and another element's has that error too, and shifts between like compounds should be surer. On the molecules by which we chose the PAW files, r²SCAN's shifts differed on average from those of all-electron PySCF, whose whole core relaxes, by 0.29 eV for S (6%; 6 molecules; 0.05 eV in the final-state part alone), 0.05 eV for C (1%; 10 molecules; 0.03 eV in the final-state part alone), 0.04 eV for In (2%; 3 molecules; 0.08 eV in the final-state part alone) and 0.03 eV for O (2%; 8 molecules; 0.05 eV in the final-state part alone). In tests on a few insulators and semiconductors, a line moved by 0.03 eV on average and 0.16 at most with the holes twice as far apart, at the same coverage (21 holes, in PBEsol); by 0.03 eV on average and 0.10 at most with a thicker slab (9 holes, in PBEsol); by 0.01 eV on average and 0.08 at most with a finer k-mesh (15 holes, in PBEsol); by 0.03 eV on average and 0.13 at most with a cutoff of 600 eV and exact projectors (9 holes, in r²SCAN). Between our thin slabs of one compound, the distance of the substrate's own lines from each other varies by up to about 0.4 eV (0.7 in SrTiO₃). No shift of a surface species from a free molecule was checked against measurements, and such a one also has the error of the face's vacuum level. The lines are for this coverage, and include the field of the species in the other cells. In three PBEsol tests outside metals, a quarter of the coverage moved a line by 0.14 to 0.37 eV, or 14 to 27% of the species' change to the vacuum level. A line also depends on its structure: bonds 0.02 Å shorter moved one molecule's Hf 4f by 0.22 eV.", "substrate": {"about": "Its own lines are of a hole on one atom near the clean slab's middle, which is only 4 Å under its outermost atoms, moved by their initial-state shifts to the mean of that element's atoms there.", "binding_energy_eV": {"In 3d5/2": {"r²SCAN": 449.37, "HSE06": 449.38, "PBEsol": 449.3}, "O 1s": {"r²SCAN": 534.94, "HSE06": 534.9, "PBEsol": 535.11}}, "standard_deviation_of_those_atoms'_levels_in_r²SCAN_eV": {"In": 0.1, "O": 0.14}, "electronic_permittivity_in_the_slab's_middle_in_r²SCAN": 4.5, "change_of_the_vacuum_level_from_the_clean_face's_in_r²SCAN_eV": -0.34}, "lines": [{"line": "S 2p3/2", "atom": "S1", "which_is": "S in EtSH, bonded to H and C, and to In of the surface", "atoms_like_it_with_itself": 1, "bond_lengths_ang": {"H": [1.36], "C": [1.83], "surface In": [2.81]}, "hydrogen_bonds": ["donated to O, 2.18 Å from the H"], "height_over_the_clean_face's_outermost_heavy_atom_ang": 1.4, "binding_energy_eV": {"r²SCAN": 168.94, "HSE06": 169.01, "PBEsol": 168.89}, "shifts": [{"from": "free EtSH's S bonded to H and C", "eV": {"r²SCAN": -0.23, "HSE06": -0.18, "PBEsol": -0.33}, "initial-state_part_in_r²SCAN_eV": 1.59, "final-state_part_in_r²SCAN_eV": -1.82}], "in_r²SCAN": {"bader_charge_without_and_with_the_hole_e": [-0.09, -0.09], "species'_gain_of_bader_electrons_with_the_hole": 0.27, "correction_for_the_hole's_images_already_included_eV": 1.91}}, {"line": "C 1s", "atom": "C2", "which_is": "C in EtSH, bonded to 2 H, C and S", "atoms_like_it_with_itself": 1, "bond_lengths_ang": {"H": [1.09, 1.1], "C": [1.52], "S": [1.83]}, "height_over_the_clean_face's_outermost_heavy_atom_ang": 1.7, "binding_energy_eV": {"r²SCAN": 291.27, "HSE06": 291.33, "PBEsol": 291.19}, "shifts": [{"from": "free EtSH's C bonded to 2 H, C and S", "eV": {"r²SCAN": -0.27, "HSE06": -0.22, "PBEsol": -0.39}, "initial-state_part_in_r²SCAN_eV": 1.25, "final-state_part_in_r²SCAN_eV": -1.52}], "in_r²SCAN": {"bader_charge_without_and_with_the_hole_e": [-0.1, -1.09], "species'_gain_of_bader_electrons_with_the_hole": 0.2, "correction_for_the_hole's_images_already_included_eV": 1.95}}, {"line": "C 1s", "atom": "C3", "which_is": "C in EtSH, bonded to 3 H and C", "atoms_like_it_with_itself": 1, "bond_lengths_ang": {"H": [1.09, 1.09, 1.09], "C": [1.52]}, "height_over_the_clean_face's_outermost_heavy_atom_ang": 2.7, "binding_energy_eV": {"r²SCAN": 290.6, "HSE06": 290.62, "PBEsol": 290.54}, "shifts": [{"from": "free EtSH's C bonded to 3 H and C", "eV": {"r²SCAN": -0.3, "HSE06": -0.29, "PBEsol": -0.38}, "initial-state_part_in_r²SCAN_eV": 0.83, "final-state_part_in_r²SCAN_eV": -1.13}], "in_r²SCAN": {"bader_charge_without_and_with_the_hole_e": [0.0, -1.1], "species'_gain_of_bader_electrons_with_the_hole": 0.14, "correction_for_the_hole's_images_already_included_eV": 2.11}}, {"line": "In 3d5/2", "atom": "In4", "which_is": "surface In bonded to 5 O, and to S of the species", "atoms_like_it_with_itself": 1, "bond_lengths_ang": {"O": [2.12, 2.13, 2.19, 2.2, 2.23], "species S": [2.81]}, "height_over_the_clean_face's_outermost_heavy_atom_ang": -1.2, "binding_energy_eV": {"r²SCAN": 449.6, "HSE06": 449.63, "PBEsol": 449.51}, "shifts": [{"from": "the substrate's own line", "eV": {"r²SCAN": 0.23, "HSE06": 0.24, "PBEsol": 0.22}, "initial-state_part_in_r²SCAN_eV": 0.23, "final-state_part_in_r²SCAN_eV": 0.0}], "in_r²SCAN": {"bader_charge_without_and_with_the_hole_e": [1.87, 2.26], "correction_for_the_hole's_images_already_included_eV": 1.68}}], "agreement_of_the_functionals": {"shifts_whose_sign_they_agree_on": 4, "shifts_whose_sign_they_disagree_on": 0, "their_mean_span": "0.11 eV, or 42% of the shifts' mean size"}, "clean_face's_top_atoms'_binding_energies_in_r²SCAN_eV": ["In bonded to 6 O, 0.8 Å deep: 448.85", "In bonded to 6 O, 1.1 Å deep: 449.18", "In bonded to 5 O, 0.9 Å deep: 449.55"], "structure": {"about": "In Å, with z along the outward normal. The atoms with lines are numbered, and the rest of the species and the slab's nearest atoms follow.", "cell_ang": [[14.324, 0.0, 0.0], [-7.162, 12.405, 0.0], [0.0, 0.0, 22.0]], "atoms": ["S1 0.00 0.00 0.00", "C2 -0.70 1.66 0.28", "C3 0.09 2.46 1.31", "In4 -0.37 -0.90 -2.63", "H -0.37 3.44 1.45", "H 0.12 1.94 2.26", "H 1.12 2.61 0.97", "H -1.73 1.49 0.60", "H -0.73 2.20 -0.67", "H 1.26 0.42 -0.30", "O -2.14 0.25 -2.85", "O 1.41 -1.83 -1.95", "O 2.89 1.39 -1.38", "O 1.05 0.64 -3.28", "O -0.58 -1.05 -4.82", "O -0.92 -3.06 -2.72", "O -0.59 3.05 -3.03", "In -2.60 2.45 -2.54", "In 1.43 2.55 -2.41", "In 2.91 -0.46 -2.55", "O -2.65 4.50 -1.86", "O 1.27 4.60 -1.77", "In 1.10 0.28 -5.38", "In 1.24 -3.80 -2.51", "In -2.15 0.40 -5.22", "In -0.67 5.23 -2.27", "In -0.72 -3.12 -5.22"]}, "run_times": ["the ground state of a slab in VASP, in PBEsol and then r²SCAN and then HSE06, with its answer to a field (129 atoms): 3,749 s on 16 vCPUs (Intel Xeon).", "a core hole of a slab in VASP, in PBEsol and then r²SCAN and then HSE06, 4 runs (129 atoms): 1,811 to 2,913 s each on 16 vCPUs (AMD EPYC, Intel Xeon)."]}